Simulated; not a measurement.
{"formula": "Nb2PTe2", "space_group": "R-3m", "property": "one free layer's structure and bands, and the energy to peel it off the crystal", "method": {"name": "r²SCAN+rVV10", "program": "dft", "known_error": "In our tests its exfoliation energies lay within the wide scatter of measurements for three crystals and 35% under the one measurement for a fourth, and of gapless layers only graphene has been compared, whose work function it put 0.3 eV too low."}, "notes": ["The layer's values leave out spin–orbit coupling.", "The shortest contact between the crystal's layers is Te–Te.", "The layer was relaxed with about 14 Å of vacuum between its images, keeping its symmetry, and wasn't tested for distortions or unstable vibrations. Its cell is converged to about 0.3% by its stress, with any steps made between relaxations in fixed cells.", "The space group and the ground state are the bulk crystal's, as are the sizes of the errors in the later notes, though their warnings about the method hold for the layer too."], "caution": "Some of these results are doubtful; see the notes after them.", "structure": {"free_layer": {"layer_group_in_its_standard_setting": "p-3m1", "cell": {"a": 3.677, "b": 3.677, "gamma": 120.0}, "columns": ["element", "x", "y", "height_Å"], "atoms": [["Nb", 0.6667, 0.3333, -1.246], ["Nb", 0.3333, 0.6667, 1.246], ["P", 0.0, 0.0, 0.0], ["Te", 0.3333, 0.6667, -3.18], ["Te", 0.6667, 0.3333, 3.18]], "relaxed_in": "r²SCAN+rVV10"}, "bulk_crystal": {"cell": {"a": 3.677, "c": 29.675}, "sites": [["Nb", "6c", 0, 0, 0.3754], ["P", "3a", 0, 0, 0], ["Te", "6c", 0, 0, 0.2262]], "relaxed_in": "r²SCAN+rVV10", "starting_structure": "a calculated one from the Alexandria database"}}, "values": {"exfoliation_energy_meV_per_Å2": 21.9, "exfoliation_energy_meV_per_atom": 51, "exfoliation_energy_from_a_better_stacking_meV_per_Å2": 24.8, "layer_band_gap_eV": 0.0, "layer_states_at_fermi_level_per_eV_per_atom": 0.4, "layer_work_function_eV": 4.64, "layer_magnetic_order": "none", "layer_thickness_between_outermost_nuclei_Å": 6.36, "layer_strain_when_freed_percent": 0.0, "layer_spacing_in_the_crystal_Å": 9.89, "shortest_contact_between_layers_Å": 4.12}, "ground_state": {"method": "r²SCAN+rVV10", "program": "dft", "energy_above_hull_meV_per_atom": 42, "magnetic_order": "none"}, "notes_on_the_results": {"notes": ["By an estimate from runs of rigid layers, the crystal would gain 3.0 meV/Å² by sliding its layers to another stacking."]}, "run_times": {"this_property": ["r²SCAN+rVV10 single point, 8 runs (5 atoms): from 7 s (225 k-points, cell with vacuum) to 29 s (1,575 k-points) on 4 vCPUs (Intel Xeon), summing to 2.3 min.", "r²SCAN+rVV10 single point (5 atoms, 1,575 k-points): 27 s on 16 vCPUs (Intel Xeon).", "r²SCAN+rVV10 relaxation in a fixed cell, 2 runs (5 atoms, 225 k-points, cell with vacuum): 6 s (4 steps) and 11 s (5 steps) on 16 vCPUs (Intel Xeon).", "r²SCAN+rVV10 single point with band energies (5 atoms, 225 k-points, bands at 115 k-points, cell with vacuum): 7 s on 16 vCPUs (Intel Xeon).", "Together these used 23 vCPU-minutes."]}}